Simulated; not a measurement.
{"formula": "La2FeN2", "space_group": "I4/mmm", "property": "optical response and colour of a metal", "method": {"name": "r²SCAN", "program": "dft", "known_error": "In our tests on 21 metals, its reflectance near 633 nm missed the measured one by 4 percentage points in the median, but by 19 to 28 in copper, TiN and AuAl₂, and in an earlier test by 38 in VN."}, "notes": ["The spectrum is that of independent particles, without local fields or spin–orbit coupling. The free electrons' damping isn't calculated, but taken as 0.1 eV. The transitions between bands are smeared by 0.1 eV, and their lifetimes, which would smooth peaks and dips, are left out.", "A reflectance is a flat surface's at normal incidence, and the colour is that of its mirror reflection in daylight. They and ε are means over polarisations. The film is free-standing and has that mean ε, and the sunlight is AM1.5G. The sphere is far smaller than the wavelength, and a value for a range is a mean over photon energy. The dip is the lowest clear local minimum from 390 to 750 nm, and its place is only rough.", "These are the figures of the magnetic order that is given, and can change much with that order. The plasma energy and colour can be far off if the moments are false. r²SCAN misplaces the f levels of La, so the transitions from or to them are unreliable.", "The lowest plasmon is taken as the first energy at which ε₁ rises through zero with an ε₂ under 2, or under 5 if that zero is sharp. The strongest peak of energy loss can lie far higher. Over 8 eV ε₁ often grazes zero, so the plasmon can be many eV wide, and another zero could have counted. Its energy hasn't been tested against measurement.", "The remaining notes are on the crystal's structure and ground state.", "r²SCAN can give a metal moments that are too large, or that the real one lacks, and can choose the wrong order.", "r²SCAN puts the magnetic metals Cr, Fe and Co too low in energy beside many of their compounds, so this crystal's energy above the hull may be too high."], "caution": "The crystal's structure or ground state is in some doubt; see the notes after the results.", "structure": {"cell": {"a": 3.795, "c": 12.226}, "sites": [["La", "4e", 0, 0, 0.3547], ["Fe", "2a", 0, 0, 0], ["N", "4e", 0, 0, 0.153]], "relaxed_in": "r²SCAN", "starting_structure": "a calculated one from the Alexandria database"}, "values": {"unscreened_plasma_energy_of_free_electrons_eV": 2.93, "least_unscreened_plasma_energy_over_polarisations_eV": 2.59, "polarisation_of_plasmon_and_onset": "across c", "lowest_plasmon_eV": 12.28, "interband_onset_eV": null, "reflectance_percent": {"450 nm": 31, "550 nm": 28, "633 nm": 26, "650 nm": 28}, "permittivity_at_633_nm": {"ε1": 4.0, "ε2": 5.9}, "dip_in_reflectance": {"wavelength_nm": 610, "reflectance_percent": 26}, "interband_ε2": {"0.5 eV": 21, "0.75 eV": 9.8, "1 eV": 8.0, "1.25 eV": 7.2, "1.5 eV": 11, "2 eV": 5.6, "3 eV": 6.9, "5 eV": 6.5}, "colour_CIELAB": {"L*": 60, "a*": -2, "b*": -4, "C*": 4}, "sunlight_absorbed_by_an_opaque_piece_percent": 64, "daylight_through_a_10_nm_film_percent": 53, "width_of_hyperbolic_range_eV": 0.0, "absorption_of_a_small_sphere_in_water_um2_per_um3": {"400 to 700 nm": 15, "700 to 1350 nm": 10}, "mean_interband_ε2_from_800_to_2500_nm": 10}, "ground_state": {"method": "r²SCAN", "program": "dft", "energy_above_hull_meV_per_atom": 26, "magnetic_order": "antiferromagnetic", "kind_of_order_is_decided_in_this_method": false}, "notes_on_the_results": {"notes": ["The free electrons' plasma energy is 2.93 eV (3.1 across c and 2.6 along c). The plasmon is given for light polarised across c, where the crystal conducts best. That polarisation's ε₁ first rises through zero at 0.96 eV, but with an ε₂ of 5.7 that is too damped to count as a plasmon. The lowest zero that is sharp, or has little loss, is the plasmon at 12.28 eV.", "Up to 8 eV, the mean ε₂ of the transitions between bands has local peaks of 11 at 1.6 eV and 8.9 at 4.4 eV. For light polarised across c, the ε₂ of the transitions between bands is already over 1 at 0.3 eV, the lowest energy that is looked at, so no onset is given. A clear window, in which it stays under 1 just above the plasmon, is looked for only where the plasmon lies under 5 eV.", "At 633 nm, depending on the polarisation, it reflects 24% across c and 30% along c, a contrast of 6 points.", "Between 0.5 and 5 eV, a small sphere of it in water absorbs with its most prominent peak at 0.89 eV, where its cross-section for each volume is 13 μm² per μm³ and ε is −2.9 + 5.8i for the polarisation that absorbs most. By 5 eV that cross-section has risen further, to 36. The sphere's plasmon needs ε₁ near −3.5 and a small ε₂.", "From 7.30 eV to 8 eV, the highest that is looked at, ε₁ is negative for one polarisation and positive for another, and that is the widest of several such stretches. But to count as hyperbolic it has to be larger in size than ε₂ in both, and no such range is 0.05 eV wide. Within that stretch it comes nearest at 7.68 eV, where ε is 2.3 + 6.0i across c and −1.4 + 5.4i along c.", "The remaining notes are on the crystal's structure and ground state.", "The magnetic order is undecided, since the lowest states are too close to rank with confidence."]}, "run_times": {"this_property": ["r²SCAN single point with independent-particle optics (10 atoms, 486 k-points, 161 bands, k·p interpolation between the k-points, spin-polarised): 2.9 min on 4 vCPUs (AMD EPYC)."]}}